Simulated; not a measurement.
{"formula": "NaLi2PuCl8", "space_group": "P-1", "property": "magnetic ground state among collinear orders", "method": {"name": "r²SCAN+U (U = 1 eV on Pu)", "program": "dft", "known_error": "Our tests don't give its error for the magnetic order of a compound of Np or Pu, and it can choose the wrong order, or give one to a crystal that really has none."}, "notes": ["The moments are spins alone, and a site's is that within a sphere whose radius is about 0.4 of its atom's shortest bond.", "A label such as Cl1 counts that element's sites, in the structure's order.", "The values with spin–orbit coupling rest on a further run, with no atom moved and the spins started along c. All the others leave it out. A small change in an actinide's spin doesn't show that the coupling matters little.", "The moments on plutonium are the spins alone, without the orbital moment, which opposes the spin and is usually as large or larger. The real moments on plutonium, and their order, may be quite different, or they may vanish."], "caution": "Some of these results are doubtful; see the notes after them.", "values": {"magnetic_order": "ferromagnetic", "kind_of_order_is_decided_in_this_method": false, "net_moment_μB_per_formula_unit": 3.0, "magnetisation_T": 0.11, "site_moments_μB": {"Pu": 3.34, "Cl1": -0.1, "Cl2": -0.06, "Cl3": -0.08}, "with_spin_orbit": {"sizes_of_spin_moments_μB": {"Pu": 3.11}, "net_spin_moment_μB_per_formula_unit": 2.87}, "without_it_on_the_same_k_points": {"sizes_of_spin_moments_μB": {"Pu": 3.34}, "net_spin_moment_μB_per_formula_unit": 3.0}, "list_of_orders": [{"order": "spins opposed in all of the Pu–Pu pairs at 6.37 Å, all at 6.56 Å and all at 8.26 Å", "energy_meV_per_magnetic_atom": -1.0}, {"order": "spins opposed in all of the Pu–Pu pairs at 6.37 Å, all at 6.56 Å and none at 8.26 Å", "energy_meV_per_magnetic_atom": -1.0}, {"order": "spins opposed in all of the Pu–Pu pairs at 6.37 Å, none at 6.56 Å and none at 8.26 Å", "energy_meV_per_magnetic_atom": -1.0}, {"order": "spins opposed in none of the Pu–Pu pairs at 6.37 Å, all at 6.56 Å and all at 8.26 Å", "energy_meV_per_magnetic_atom": -0.8}, {"order": "parallel spins", "energy_meV_per_magnetic_atom": 0}]}, "structure": {"cell": {"a": 6.374, "b": 6.565, "c": 8.261, "alpha": 72.97, "beta": 90.15, "gamma": 78.41}, "sites": [["Na", "1a", 0, 0, 0], ["Li", "2i", 0.4598, 0.3602, 0.1632], ["Pu", "1b", 0, 0, 0.5], ["Cl", "2i", 0.1309, 0.218, 0.6652], ["Cl", "2i", 0.1112, 0.242, 0.223], ["Cl", "2i", 0.3644, 0.7475, 0.5485], ["Cl", "2i", 0.3857, 0.7333, 0.0619]], "relaxed_in": "r²SCAN+U (U = 1 eV on Pu)", "starting_structure": "a calculated one from the Alexandria database"}, "ground_state": {"method": "r²SCAN+U", "program": "dft", "energy_above_hull_meV_per_atom": 100}, "notes_on_the_results": {"notes": ["By their coarse meshes of k-points, the list's energies can be several meV off.", "The crystal's relaxation moved far from the starting structure.", "The magnetic order is undecided, since the lowest states are too close to rank with confidence. One of them has opposed spins and no net moment, and the values are for another.", "No state is clearly lower than this one, of those found from 12 collinear starts. The list's distances and energies, per Pu, are from rougher runs with fewer k-points, on the structure relaxed from parallel spins. With the full k-points, and relaxed only where that promised a gain, the best other state lies 0.2 meV per Pu lower. That is so slight that parallel spins are shown by convention. The gap depends on the order: in r²SCAN+U and on the same k-points, another state, with opposed spins and no net moment, has a gap that is 0.05 eV wider. The list leaves out further states, from −0.8 up.", "The electrons with a U may settle in several states, and this is the lowest that a search found in this cell."]}}